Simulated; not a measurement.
{"formula": "LiCuSe", "space_group": "Pnma", "property": "spin–orbit splittings at the band edges", "method": {"name": "r²SCAN with spin–orbit coupling", "program": "dft", "known_error": "In our tests on 11 semiconductors with no atom heavier than tellurium, r²SCAN's split-off energies were typically 5% under the measured ones (in Carrier and Wei, arXiv:cond-mat/0403409), while its gaps are usually too narrow, and its spin splittings have had only one test against measurement (Sakano et al., arXiv:1205.3005)."}, "notes": ["The bands, and so the gap, were made self-consistent with spin–orbit coupling, with no atom moved.", "The crystal has an inversion, which with time reversal keeps every level twofold, so no band's spins are split.", "The remaining notes are on the crystal's structure and ground state.", "r²SCAN puts Cu's and Ag's filled d levels too high, so such a compound's gap is typically 0.6 to 1.1 eV too narrow, and can close."], "structure": {"cell": {"a": 6.639, "b": 3.892, "c": 7.254}, "sites": [["Li", "4c", 0.038, 0.25, 0.176], ["Cu", "4c", 0.1173, 0.25, 0.5545], ["Se", "4c", 0.2483, 0.25, 0.8767]], "relaxed_in": "r²SCAN", "starting_structure": "a calculated one from the Alexandria database"}, "values": {"r²SCAN_gap_without_the_coupling_eV": 1.07, "r²SCAN_gap_with_the_coupling_eV": 1.04, "valence_top_at": "Γ", "conduction_bottom_at": "Γ", "valence_spin_splitting_meV": 0, "valence_spin_splitting_coefficient_α_eV_Å": 0, "conduction_spin_splitting_meV": 0, "conduction_spin_splitting_coefficient_α_eV_Å": 0}, "ground_state": {"method": "r²SCAN", "program": "dft", "energy_above_hull_meV_per_atom": 29, "magnetic_order": "none"}, "notes_on_the_results": {"notes": ["Without the coupling, neither edge is a threefold level that lies clear of the other bands, so no split-off energy is given."]}, "run_times": {"this_property": ["r²SCAN+SOC single point with band energies (12 atoms, 54 k-points, with a search for the band edges over many further k-points): 13 s on 16 vCPUs (Intel Xeon)."]}}